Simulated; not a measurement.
{"formula": "BiSnSbO6", "space_group": "P-31c", "property": "self-trapping of a carrier as a small polaron", "of": {"carrier": "electron"}, "method": {"name": "r²SCAN supercell at one k-point, searched from several distortions in PBEsol, with the carrier's self-interaction avoided by taking its energy from an orbital of the distorted, neutral cell and its forces from a run with a twentieth of it, and corrected for the cell's size", "program": "VASP 6.6.1, with our DFT code for the permittivities, and pydefect 0.10.1 for the correction", "known_error": "In 34 cases in oxides and halides, of which only three were free holes, it agreed with measurement on whether a carrier traps itself."}, "notes": ["A starting distortion around a single atom was calculated for Bi and Sb, and for no other element.", "The values leave out spin–orbit coupling.", "The remaining notes are on the crystal's structure and ground state.", "With spin–orbit coupling a gap in r²SCAN is usually too narrow, so it needn't be nearer the real one than the gap without."], "structure": {"cell": {"a": 5.359, "c": 9.925}, "sites": [["Bi", "2b", 0, 0, 0], ["Sn", "2c", "1/3", "2/3", 0.25], ["Sb", "2d", "2/3", "1/3", 0.25], ["O", "12i", 0.0104, 0.3699, 0.6395]], "relaxed_in": "r²SCAN", "starting_structure": "a calculated one from the Alexandria database"}, "values": {"trapping_energy_eV": 0.0}, "ground_state": {"method": "r²SCAN", "program": "our DFT code", "energy_above_hull_meV_per_atom": 29, "magnetic_order": "none"}, "notes_on_the_results": {"notes": ["The supercell has 72 atoms, and its images lie 9.9 Å apart. In that cell, at one mean-value k-point, away from Γ, VASP relaxed three starting distortions with PBEsol, and then with r²SCAN the lowest that stayed localised and the likeliest that didn't. In r²SCAN, at that k-point, the undistorted cell's lowest empty orbital is 45% on O, 26% on Bi, 16% on Sb and 13% on Sn, counting only what lies within spheres about the atoms, which would miss much of it if it is s-like. The electron's level is the energy of the lowest empty orbital of the distorted, neutral cell.", "A localised electron is only metastable, and costs 0.01 eV more than a free one at the conduction-band bottom. So the trapping energy is given as 0, though that cost is within this method's error. Its level lies 1.22 eV below that edge, and the distortion costs 1.23 eV.", "29% of its orbital is on one Sb, with 51% in all on six O nearby. The Sb's 6 bonds to O, of 1.99 Å, lengthen by 0.11 Å.", "These energies already include pydefect's correction for the cell's small size, mostly for the ions' polarisation beyond it. It lowers the electron's energy by 0.33 eV and deepens its level by 0.65 eV, but those parts depend on the supercell, and only the totals belong to the crystal. The correction uses a high-frequency permittivity of 4.6 to 4.7 by axis, and a static permittivity of 23 to 24 by axis.", "The remaining notes are on the crystal's structure and ground state.", "Without spin–orbit coupling, a wide gap in r²SCAN of an oxide of Bi is typically within about 10% of the measured edge of absorption."]}, "run_times": {"this_property": ["Our DFT code, r²SCAN single point (18 atoms, 48 k-points): 13 s on 4 vCPUs (AMD EPYC).", "Our DFT code, r²SCAN DFPT Γ-point phonons, permittivity and Born charges with their ground state (18 atoms, 48 k-points, further k-points of its own for the field's response): 47 s on 16 vCPUs (AMD EPYC).", "pydefect, finite-size charge corrections, 4 runs: 2 to 4 s each on 4 vCPUs (AMD EPYC), summing to 12 s."]}}